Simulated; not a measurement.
{"formula": "SrMgZn11", "space_group": "C2/m", "property": "relaxed structure and formation energy", "method": {"name": "r²SCAN", "program": "dft", "known_error": "On alloys and other crystals with few anions or none in our tests, it missed measured formation enthalpies by 0.05 eV per atom and volumes by 1.5% on average. Its competing phases and elements may have used any of our builds. Put on one zero, their energies agreed within 0.13 meV per atom in nine of ten, but about one magnetic run in fifty ended in another state."}, "notes": ["The hull is built from a list of measured and predicted phases of these elements, in the same method. Most of those were relaxed by a learned potential and then loosely by DFT, which in a few left the potential's cell as it was.", "The states at the Fermi level are averaged over about 0.1 eV.", "A label such as Zn1 counts that element's sites, in the structure's order.", "The formation energy is relative to fcc Sr (ferromagnetic in r²SCAN, unlike the real metal; the moments lower that metal by about 8 meV per Sr atom), hcp Mg and hcp Zn.", "Our list of phases has no other structure of this formula, so none was compared."], "values": {"formation_energy_eV_per_atom": -0.117, "energy_above_hull_meV_per_atom": 99, "cohesive_energy_eV_per_atom": 1.63, "band_gap_eV": 0.0, "states_at_fermi_level_per_eV_per_atom": 0.26, "unenhanced_sommerfeld_coefficient_mJ_per_K2_per_mol_of_atoms": 0.61, "density_g_per_cm3": 6.44, "volume_Å3_per_atom": 16.48, "magnetic_order": "none", "dimensions_of_bonding": 3, "is_polar": false, "nearest_neighbours_Å": {"Zn–Zn": 2.57, "Mg–Zn": 2.62, "Sr–Zn": 3.24}, "neighbours": {"Sr": "18 Zn at 3.24 to 3.47 Å and 2 Mg at 3.44 Å", "Mg": "10 Zn (2 at 2.62, 4 at 2.69 and 4 at 2.82 Å) and 2 Sr at 3.44 Å [icosahedron]", "Zn1": "2 Mg at 2.62 Å, 8 Zn (4 at 2.62 and 4 at 2.81 Å) and 2 Sr at 3.47 Å [icosahedron]", "Zn2": "10 Zn at 2.57 to 2.79 Å and 2 Sr at 3.46 Å [icosahedron]", "Zn3": "9 Zn at 2.57 to 3.00 Å, 1 Mg at 2.69 Å and 2 Sr at 3.32 and 3.36 Å [distorted icosahedron]", "Zn4": "12 Zn at 2.58 to 3.24 Å, 1 Mg at 2.82 Å and 1 Sr at 3.24 Å"}, "lowest_mixture_of_other_formulas": [{"formula": "Sr4Zn51", "space_group": "R-3", "share_of_atoms": 0.546, "formation_energy_eV_per_atom": -0.219, "structure_is_from": "the Materials Project"}, {"formula": "MgZn2", "space_group": "P6_3/mmc", "share_of_atoms": 0.231, "formation_energy_eV_per_atom": -0.165, "structure_is_from": "the Materials Project"}, {"formula": "SrZn5", "space_group": "Pnma", "share_of_atoms": 0.223, "formation_energy_eV_per_atom": -0.26, "structure_is_from": "the Materials Project"}], "energy_above_that_mixture_meV_per_atom": 99}, "structure": {"cell": {"a": 5.231, "b": 12.802, "c": 6.884, "beta": 111.62}, "sites": [["Sr", "2a", 0, 0, 0], ["Mg", "2c", 0, 0, 0.5], ["Zn", "2d", 0, 0.5, 0.5], ["Zn", "4e", 0.25, 0.25, 0], ["Zn", "8j", 0.1046, 0.3828, 0.2256], ["Zn", "8j", 0.1825, 0.1805, 0.3544]], "relaxed_in": "r²SCAN", "before_relaxation": {"source": "a calculated one from the Alexandria database", "space_group": "C2/m", "cell": {"a": 5.396, "b": 12.891, "c": 6.981, "beta": 112.5}, "sites": [["Sr", "2a", 0, 0, 0], ["Mg", "2c", 0, 0, 0.5], ["Zn", "2d", 0, 0.5, 0.5], ["Zn", "4e", 0.25, 0.25, 0], ["Zn", "8j", 0.1037, 0.3851, 0.2215], ["Zn", "8j", 0.1897, 0.1806, 0.3547]]}}, "notes_on_the_results": {"notes": ["DFT reaches this structure both by itself and after a learned potential has taken the relaxation's first steps. No distortion of lower symmetry was looked for, except any that an order of spins or orbitals brings, so the crystal may be unstable against one.", "No lower state came from starting with parallel spins."]}, "run_times": {"relaxation_and_ground_state": ["The learned potential PET-MAD, first guess at the structure, which DFT may not use (13 atoms): 14 s on 4 vCPUs (AMD EPYC).", "r²SCAN single point, 3 runs (13 atoms): from 15 s (192 k-points, light settings) to 23 s (48 k-points, spin-polarised) on 4 vCPUs (AMD EPYC), summing to 54 s.", "r²SCAN single point, 3 runs (13 atoms): from 10 s (192 k-points, spin-polarised, light settings) to 15 s (450 k-points) on 16 vCPUs (AMD EPYC), summing to 36 s.", "r²SCAN relaxation, 2 runs (13 atoms): 9 s (80 k-points, 5 steps) and 19 s (240 k-points, 7 steps) on 16 vCPUs (AMD EPYC).", "r²SCAN single point with band energies (13 atoms, 240 k-points, bands at 338 k-points): 13 s on 16 vCPUs (AMD EPYC).", "Together these used 25 vCPU-minutes."]}}